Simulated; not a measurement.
{"formula": "Gd2CuZnAs2O2", "space_group": "P-4m2", "property": "electric field gradients and quadrupole couplings", "method": {"name": "r²SCAN", "program": "dft", "known_error": "In our tests on 74 crystals, none a known magnet or with a U, 83 quadrupole couplings lay typically 10% from the measured ones, but small ones can be far off, and in four salts with nearly degenerate d orbitals Fe's Mössbauer splittings were mostly 1.6 to 3 times too large."}, "notes": ["The gradients are for atoms at rest. Vzz is the tensor's principal value of largest size. A coupling is the size of eQVzz/h, for the isotope's tabulated quadrupole moment Q (Stone, IAEA, INDC(NDS)-0833, 2021). A site's number counts its element's sites in the structure's order.", "Spin–orbit coupling is left out, which can move the gradients at and beside Gd. In our tests it moved some heavy elements' by next to nothing, and Bi's in Bi₂Se₃ by over half.", "The gradient at Gd is less sure than the known error says: in our tests on three metals, Gd's was 0.4 to 1.6 times the measured one.", "The gradients are those of the magnetic state, whose order, uneven filling of the orbitals or slight distortion can give a site a gradient or an asymmetry that the structure's symmetry forbids. Where it makes a site's atoms differ, the largest is given. An NQR line leaves out the hyperfine field of that order, which would split it.", "The remaining notes are on the crystal's structure and ground state.", "r²SCAN can choose the wrong magnetic order in a metal."], "caution": "Some of these results are doubtful; see the notes after them.", "values": {"sites": {"Gd": {"Vzz_1e21_V_per_m2": 12.6, "asymmetry": 0.03, "isotope": "155Gd", "quadrupole_coupling_size_MHz": 385, "highest_NQR_line_MHz": 193}, "Cu": {"Vzz_1e21_V_per_m2": 1.21, "asymmetry": 0.0, "Vzz_axis": "along c", "isotope": "63Cu", "quadrupole_coupling_size_MHz": 6.45, "highest_NQR_line_MHz": 3.23}, "Zn": {"Vzz_1e21_V_per_m2": 0.0}, "As": {"Vzz_1e21_V_per_m2": -8.76, "asymmetry": 0.64, "isotope": "75As", "quadrupole_coupling_size_MHz": 65.9, "highest_NQR_line_MHz": 35.1}, "O1": {"Vzz_1e21_V_per_m2": 0.81, "asymmetry": 0.03, "isotope": "17O", "quadrupole_coupling_size_MHz": 0.503, "highest_NQR_line_MHz": 0.151}, "O2": {"Vzz_1e21_V_per_m2": 0.84, "asymmetry": 0.03, "isotope": "17O", "quadrupole_coupling_size_MHz": 0.522, "highest_NQR_line_MHz": 0.157}}}, "structure": {"cell": {"a": 3.895, "c": 9.033}, "sites": [["Gd", "2g", 0, 0.5, 0.3719], ["Cu", "1a", 0, 0, 0], ["Zn", "1b", 0.5, 0.5, 0], ["As", "2g", 0, 0.5, 0.8262], ["O", "1c", 0.5, 0.5, 0.5], ["O", "1d", 0, 0, 0.5]], "relaxed_in": "r²SCAN", "starting_structure": "a calculated one from the Open Quantum Materials Database"}, "ground_state": {"method": "r²SCAN", "program": "dft", "energy_above_hull_meV_per_atom": 0, "magnetic_order": "antiferromagnetic"}, "notes_on_the_results": {"notes": ["By Löwdin's projections, Cu's d orbitals hold 9.73 electrons, and dxy + dx²−y² − (dxz + dyz)/2 − dz² is +0.06, with z along the axis of Vzz. These counts move charge from anions to cations, so they compare only between sites with like neighbours, and to about 0.03 electron. A positive imbalance makes Vzz more positive, but uneven p orbitals, which aren't counted, often outweigh it.", "At Zn, Vzz is under 0.005 in size, and is counted as zero.", "At Gd, As, O1 and O2, a coarser mesh of k-points may change the gradient by up to a quarter, or by 0.04 × 10²¹ V/m² where it is small."]}, "run_times": {"this_property": ["r²SCAN single point with electric field gradients, 2 runs (16 atoms, spin-polarised): 2.5 min (640 k-points) and 3.5 min (384 k-points) on 16 vCPUs.", "r²SCAN single point (16 atoms, 384 k-points, spin-polarised): 2.3 min on 16 vCPUs (AMD EPYC).", "Together these used 2.2 vCPU-hours."]}}